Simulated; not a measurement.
{"property": "capture of carriers at a defect's level", "host": "4H-SiC", "formula": "SiC", "space_group": "P6_3mc", "defect": "Cl on a site of C next to N on a site of C", "symbol": "Cl_C–N_C", "level": "(+1/0)", "lies_on": "the hexagonal site of C and the hexagonal site of C", "series": ["Capture at the levels of Cl_C–N_C in 4H-SiC", "Capture at the (+1/0) level of Cl_C in 4H-SiC, alone and with a neighbouring defect", "Capture at the (+1/0) level of N_C in 4H-SiC, alone and with a neighbouring defect"], "method": "Every value is calculated by DFT, and not measured, in our plane-wave PAW DFT code. Each is under its method's name: the screened hybrid HSE06; DD-r²SCAN, which is r²SCAN with a share of 1/ε∞ = 0.151 of unscreened exact exchange; the middle-range hybrid HISS; or plain r²SCAN, whose gap is too narrow. The cell has 160 sites, on r²SCAN's lattice, with a shifted 2×2×2 k-mesh and smooth cutoffs centred on 480 eV (HSE06 and HISS) and 510 eV (DD-r²SCAN and r²SCAN). Each charge's start came from a search of many sites, shapes and spins in r²SCAN and HSE06, on an earlier build. HSE06 relaxed those starts. To find two states that a downhill path joins, one charge's structure is then given the other charge and relaxed. Each method relaxed both states at those spins, and followed each along the line through the minima, with closed shells kept unpolarised. Lower electronic states were searched for at both minima's structures, and not at the other points. The points take a looser SCF tolerance than the default, which moved a test's energy by under 0.2 meV. Where the carrier leaves its orbital on the defect, the difference of the two curves is extended as a straight line. Levels have Kumagai and Oba's correction (Phys. Rev. B 89, 195205), and count from that method's own band edges. The ions beyond the cell are added, as a second vibration that a point charge displaces, to the relaxation energies, Huang–Rhys factors, light, barriers and cross-sections. Cross-sections follow Alkauskas, Yan and Van de Walle (Phys. Rev. B 90, 075202), on each method's anharmonic curves. All take HSE06's electron–phonon coupling with the bands within 26 meV of the edge, uncorrected for the cell's charge, and a point charge's Sommerfeld factor at HSE06's harmonic mean mass. That analysis is by our own code. There is no spin–orbit coupling, dispersion term, vibrational entropy or narrowing of the gap by vibrations.", "lab_check": {"result": "This kind missed most of the marks that were set before it was compared with measurements. Only its levels passed. The figures are HSE06's, mostly for Si, Ge and GaN, and no gate oxide or silicon nitride was checked.", "levels": "Passed in HSE06 and DD-r²SCAN, and missed in the other two. 55 of 57 were found, and missed by 0.13 eV on average (10% of the gap), and by up to 0.67. DD-r²SCAN's missed by 0.13, HISS's by 0.18 and r²SCAN's by 0.28. Differences within a host missed by 0.14 eV, which is 90% of their mean size, though those over 0.2 eV had the right sign in 93% of pairs. The only three in oxides (Ga₂O₃ and ZnO) were all about 0.4 eV too shallow (34 to 71% of their depth). HSE06's gaps of GaN and AlN are 8% too narrow, and the other hybrids' 5 to 16% too wide. Oxides' gaps may be further off.", "relaxation_energies": "Missed. 20 were too large by 0.17 eV on average (53% of the measured mean), as an offset and not a factor, and the other hybrids' were larger still. In GaN about 0.07 eV of that comes from how the measured ones are defined. Changes within a host were good to 28%, and those over 0.1 eV had the right sign in 96% of pairs. Ten phonon energies were 37% too low, largely as they leave out the ions beyond the cell.", "light": "Missed. All 16 energies were too low, by 0.45 eV on average (17%; DD-r²SCAN's missed by 12% and HISS's by 11%) and by up to 1.3 in ZnO, though changes over 0.2 eV within a host all had the right sign. Ten widths in GaN were within 11% on average, but their order was unreliable.", "cross_sections": "Missed badly. 30 of 44 got a value. The 16 that release under three times their relaxation energy were off by a median factor of 10, and by up to 10⁵. The other 14 were off by a median factor of about 6,000, and by up to 10¹⁰ or more, nearly all too low, as were all 7 at attractive centres.", "barriers": "Missed. The cross-sections' own had a value for only 11, which missed by 0.02 eV on average, or as much as their size. Of the 16 classical barriers on the curves, 8 were under 0.1 eV, and the rest were 0.12 to 2.3 eV. So a high barrier or a small cross-section here doesn't show that the real capture is slow."}, "known_error": "A random sample, of 69 levels of 25 defects, was repeated in HSE06 in a cell about twice as large, at one k-point. In gaps over 2 eV the levels moved by 0.3% of the gap on average, the relaxation energies by 1.5% of their mean and the barriers by 5% of theirs. In narrower gaps those were 1.3%, 7% and 27%, the last mostly in a few cases. Cross-sections typically moved under twofold, but at worst by over 10⁵ (in Ge). By the later, fuller set of those repeats, about one in nine distances between the minima, and one in seven Huang–Rhys factors, moved by 10% or more. Searching 26 crossings in all coordinates changed their barriers by about 20% of their mean, and lowered 5 by over 0.1 eV. In a small cell, VASP's HSE06 repeated 172 sums of the two relaxation energies to 0.3% of their mean in the wider gaps, and to 0.5% in the narrower. In one more it ended in another electronic state, and was 55% higher. A barrier that rests on an extended curve is rough. Searching 61 defects again, with three times the random moves, found a lower state at 7 of their 183 stable charges (4%).", "definitions": "Q is the mass-weighted distance along the straight line from the higher charge's minimum (x = 0) to the lower's (x = 1). A charge's relaxation energy is its energy at the other's structure above its own minimum. Its phonon energy is from the cell's curvature along Q about that minimum, and its Huang–Rhys factor counts the phonons in its relaxation. A barrier on the curves is the least classical energy at which the two states meet, with the carrier at its band's edge. Tunnelling or a crossing off the line can make a real activation energy far lower, and a repulsive centre's field adds to it. Marcus's is (released − λ)²/4λ, for the mean relaxation energy λ, where the two are within twofold. A capture is inverted if it releases more than the final charge's relaxation energy. Light's energies are vertical ones, between the level and that band's edge. They're given where they lie in the gap and both charges keep the carrier on the defect, and don't show that it glows. A width is at half height, for a Gaussian. It takes one vibration along the line for all those in the cell, and so is narrower than they would give wherever soft and stiff ones both take part. A cross-section is for direct capture by many phonons alone, into one final structure, and is the coefficient over √(3kT/m), with the density-of-states mass. It leaves out capture through excited or hydrogen-like states, other vibrations, Auger capture and light, so a real one can be far larger. The carrier is taken to be in its band, though many oxides trap holes by themselves. A host's atom between the sites, with an empty site beside it, has sometimes just swung aside by about 1 Å, with its bonds whole. A small v is a vacancy.", "notes_with_values_in_HSE06_unless_they_name_another_method": ["Some of these results are doubtful; see the notes after them."], "band_gap_eV": {"HSE06": 3.14, "DD-r²SCAN": 3.5, "HISS": 3.68, "r²SCAN": 2.61}, "level_above_valence_band_eV": {"HSE06": 2.57, "DD-r²SCAN": 2.75, "HISS": 2.97, "r²SCAN": 2.16}, "distance_between_the_minima_u½Å": {"HSE06": 1.04, "DD-r²SCAN": 1.04, "HISS": 1.06, "r²SCAN": 1.02}, "longest_move_of_an_atom_Å": {"HSE06": 0.14, "DD-r²SCAN": 0.14, "HISS": 0.14, "r²SCAN": 0.14}, "part_of_each_relaxation_energy_from_ions_beyond_the_cell_eV": 0.09, "states": [{"charge": 1, "net_spin_μB": 1, "structure_in_HSE06": "One Cl lies on a 4-fold site of C, with 4 Si at 2.21 to 2.68 Å and 1 N at 2.78 Å. One N lies 0.54 Å from a 4-fold site of C, with 3 Si at 1.74 to 1.77 Å. Those two atoms are 2.78 Å apart. Of the host's other atoms, these have drawn together: Si–Si from 3.08 to 2.33 Å.", "relaxation_energy_eV": {"HSE06": 0.55, "DD-r²SCAN": 0.59, "HISS": 0.64, "r²SCAN": 0.51}, "phonon_energy_meV": {"HSE06": 55, "DD-r²SCAN": 59, "HISS": 61, "r²SCAN": 55}, "Huang_Rhys_factor": {"HSE06": 9.0, "DD-r²SCAN": 9.3, "HISS": 9.8, "r²SCAN": 8.5}}, {"charge": 0, "net_spin_μB": 0, "structure_in_HSE06": "One Cl lies on a 4-fold site of C, with 4 Si at 2.18 to 2.69 Å and 1 N at 2.79 Å. One N lies 0.54 Å from a 4-fold site of C, with 3 Si at 1.74 to 1.77 Å. Those two atoms are 2.79 Å apart. Of the host's other atoms, these have drawn together: Si–Si from 3.08 to 2.33 Å, Si–Si from 3.08 to 2.48 Å, Si–Si from 3.08 to 2.47 Å and Si–Si from 3.08 to 2.47 Å.", "relaxation_energy_eV": {"HSE06": 0.4, "DD-r²SCAN": 0.45, "HISS": 0.5, "r²SCAN": 0.36}, "phonon_energy_meV": {"HSE06": 58, "DD-r²SCAN": 60, "HISS": 63, "r²SCAN": 55}, "Huang_Rhys_factor": {"HSE06": 6.2, "DD-r²SCAN": 6.7, "HISS": 7.2, "r²SCAN": 5.7}}], "electron_capture": {"reaction": "Cl_C–N_C(+1) + e⁻ → Cl_C–N_C(0)", "centre": "attractive", "energy_released_eV": {"HSE06": 0.57, "DD-r²SCAN": 0.75, "HISS": 0.71, "r²SCAN": 0.45}, "barrier_on_the_curves_eV": {"HSE06": 0.03, "HISS": 0.04, "r²SCAN": 0.01}, "Marcus's_barrier_eV": {"HSE06": 0.0, "DD-r²SCAN": 0.03, "HISS": 0.01, "r²SCAN": 0.0}, "emitted_light_eV": {"HSE06": 0.17, "DD-r²SCAN": 0.3, "HISS": 0.21, "r²SCAN": 0.08}, "absorbed_light_that_frees_the_carrier_eV": {"HSE06": 1.12, "DD-r²SCAN": 1.34, "HISS": 1.35, "r²SCAN": 0.96}, "doubts_on_the_cross_section": "A value over 1.2e-13 cm² passes what s-wave scattering allows at 300 K, so it only shows that the capture is very fast.", "direct_multiphonon_cross_section_at_300_K_cm²": {"HSE06": 1.2e-13, "DD-r²SCAN": 4.6e-14, "HISS": 9.8e-14, "r²SCAN": 1.8e-13}, "its_range_among_the_hybrids_in_decades": 0.4, "in_HSE06": {"coupling_eV_per_u½Å": 0.093, "coupling_taken_at": "Cl_C–N_C(0)", "Sommerfeld_factor_at_300_K": 9.5, "coefficient_at_300_K_cm³_per_s": 2.4e-06, "cross_section_cm²": {"150 K": 2.3e-13, "450 K": 8.9e-14}, "its_activation_energy_near_300_K_eV": -0.02}}, "hole_capture": {"reaction": "Cl_C–N_C(0) + h⁺ → Cl_C–N_C(+1)", "centre": "neutral", "energy_released_eV": {"HSE06": 2.57, "DD-r²SCAN": 2.75, "HISS": 2.97, "r²SCAN": 2.16}, "barrier_rests_on_an_extended_curve_in": "HSE06, DD-r²SCAN, HISS and r²SCAN", "Marcus's_barrier_eV": {"HSE06": 2.31, "DD-r²SCAN": 2.39, "HISS": "over 2.5", "r²SCAN": 1.7}, "emitted_light_eV": {"HSE06": 2.02, "DD-r²SCAN": 2.16, "HISS": 2.33, "r²SCAN": 1.65}, "its_width_at_0_K_eV": {"HSE06": 0.48, "DD-r²SCAN": 0.5, "HISS": 0.53, "r²SCAN": 0.47}, "absorbed_light_that_frees_the_carrier_eV": {"HSE06": 2.97, "DD-r²SCAN": 3.2, "HISS": 3.47, "r²SCAN": 2.52}, "doubts_on_the_cross_section": "In HSE06 the capture releases over three times its relaxation energy, where one vibration gives far too little, and other routes usually take over.", "direct_multiphonon_cross_section_at_300_K_cm²": {"HSE06": "under 1e-24", "DD-r²SCAN": "under 1e-24", "HISS": "under 1e-24", "r²SCAN": 9.9e-24}, "in_HSE06": {"coupling_eV_per_u½Å": 0.0065, "coupling_taken_at": "Cl_C–N_C(+1)", "Sommerfeld_factor_at_300_K": 1.0}}, "agreement_between_methods": {"the_level_lies": {"in the gap's upper half": "HSE06, DD-r²SCAN, HISS and r²SCAN"}, "the_lower_barrier_on_the_curves_is": {"the electron's": "HSE06, DD-r²SCAN, HISS and r²SCAN"}, "the_electron's_capture_is": {"inverted": "HSE06, DD-r²SCAN, HISS and r²SCAN"}, "the_hole's_capture_is": {"inverted": "HSE06, DD-r²SCAN, HISS and r²SCAN"}, "range_of_λ_among_the_hybrids_as_percent_of_its_mean": 18}, "atoms_in_HSE06": {"orbital_that_takes_the_carrier": "By Löwdin's projections at x = 0.5 and one k-point, which can make like atoms differ, it has 31% on Si6 (mostly p), and 25% on the half of the atoms that is furthest from the defect.", "bonds_and_near_distances_that_change_most_Å_from_+1_to_0": ["Si6–Si9 2.642 → 2.479", "Si6–Si7 2.627 → 2.470", "Si6–Si8 2.626 → 2.472", "Si6–Cl1 2.443 → 2.586", "Si9–C2 1.899 → 1.946", "C1–Si7 1.882 → 1.926"], "columns": "atom | place at x = 0, in Å from the defect's middle | move to x = 1, in Å | moments at x = 0 and 1, in μB", "nearest_atoms": ["Cl1 | 1.37 -0.16 0.12 | 0.00 0.01 0.00 | 0.02 0.00", "N1 | -1.37 0.16 -0.12 | -0.01 0.00 0.00 | 0.00 0.00", "Si1 | -1.68 -0.09 -1.82 | 0.00 0.00 0.00 | 0.00 0.00", "Si2 | -1.69 1.69 0.69 | 0.00 0.01 0.00 | 0.00 0.00", "Si3 | -0.96 -1.24 0.89 | 0.00 0.00 0.00 | 0.00 0.00", "Si4 | 1.35 -0.15 -2.08 | 0.00 0.00 0.02 | 0.00 0.00", "Si5 | 1.35 1.93 0.84 | 0.00 -0.01 -0.01 | 0.01 0.00", "Si6 | 3.36 -1.32 0.95 | 0.11 -0.07 0.05 | 0.25 0.00", "Si7 | 4.43 -3.71 0.76 | 0.00 0.06 0.03 | 0.07 0.00", "Si8 | 5.97 -1.09 0.77 | -0.05 -0.03 0.02 | 0.07 0.00", "Si9 | 4.43 -1.96 3.28 | 0.00 0.00 -0.07 | 0.07 0.00", "C1 | 4.42 -5.48 0.12 | 0.00 0.02 0.01 | 0.01 0.00", "C2 | 4.42 -1.95 5.17 | 0.00 0.00 -0.02 | 0.01 0.00"]}, "curves_in_HSE06": {"columns": "x | Q in u½Å | the cell's energy in eV above its own minimum, of Cl_C–N_C(+1) | of Cl_C–N_C(0). Brackets mark a point that the curve leaves out, as one charge's electrons are changing their state there or before it, and a dash one that wasn't obtained.", "points": ["-3.11 | -3.25 | 2.670 | –", "-2.55 | -2.65 | 1.616 | –", "-1.33 | -1.39 | 0.502 | (1.027)", "-0.57 | -0.60 | 0.118 | 0.635", "0.00 | 0.00 | 0.000 | 0.314", "0.25 | 0.26 | 0.026 | 0.192", "0.50 | 0.52 | 0.108 | 0.093", "0.75 | 0.78 | 0.250 | 0.025", "1.00 | 1.04 | 0.458 | 0.000", "1.60 | 1.67 | 1.248 | 0.180", "2.07 | 2.16 | 2.175 | 0.631", "2.55 | 2.66 | (3.152) | 1.424", "3.03 | 3.15 | – | 2.623"]}, "host_crystal": {"primitive_cell_Å": ["3.0779 0.0000 0.0000", "-1.5390 2.6655 0.0000", "0.0000 0.0000 10.0772"], "supercell_matrix": [[0, 4, 0], [2, -1, -1], [-5, -2, 0]], "nearest_image_Å": 12.3, "means_over_directions_in_r²SCAN": {"optical_permittivity": 6.64, "static_permittivity": 10.0, "mean_longitudinal_optical_phonon_meV": 121}, "masses_of_one_band_and_valley_in_HSE06": {"electron": {"density_of_states": 0.35, "harmonic_mean": 0.34}, "hole": {"density_of_states": 1.6, "harmonic_mean": 0.68}}}, "notes_on_the_results": {"notes_with_values_in_HSE06_unless_they_name_another_method": ["In HSE06, DD-r²SCAN and r²SCAN part of the carrier's orbital lies far from the defect's middle, so its values may depend on the cell's size."]}, "run_times": ["HSE06 relaxation and search for lower electronic states in our DFT code, 3 runs (160 atoms): 25 to 32 s each on one H100.", "HSE06 in our DFT code: both charges' relaxations, the points of both curves, and the searches for lower electronic states (160 atoms): 198 s on one H100.", "HSE06 relaxation of the perfect supercell, and band edges in the primitive cell, in our DFT code (160 atoms): 14 s on one H200.", "HSE06 electron–phonon couplings with the band edges in our DFT code (160 atoms): 128 s on one H100.", "DD-r²SCAN in our DFT code: both charges' relaxations, the points of both curves, and the searches for lower electronic states (160 atoms): 258 s on one H100.", "DD-r²SCAN relaxation of the perfect supercell, and band edges in the primitive cell, in our DFT code (160 atoms): 15 s on one H200.", "HISS in our DFT code: both charges' relaxations, the points of both curves, and the searches for lower electronic states (160 atoms): 236 s on one H100.", "HISS relaxation of the perfect supercell, and band edges in the primitive cell, in our DFT code (160 atoms): 38 s on one H200.", "r²SCAN in our DFT code: both charges' relaxations, the points of both curves, and the searches for lower electronic states (160 atoms): 1,236 s on 32 vCPUs (AMD EPYC 9755).", "r²SCAN relaxation of the perfect supercell, and band edges in the primitive cell, in our DFT code (160 atoms): 17 s on 32 vCPUs (AMD EPYC)."]}